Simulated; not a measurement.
{"formula": "Bi12O16F5", "space_group": "P-1", "property": "magnetic ground state among collinear orders", "method": {"name": "r²SCAN", "program": "dft", "known_error": "On insulators without a U in our tests, it told rightly whether a magnet has a net moment or is an antiferromagnet in 124 of 135, missed measured ordered moments by 0.4 μB on average, and gave an order to 9 of 22 that really have none. Its competing phases and elements may have used any of our builds. Put on one zero, their energies agreed within 0.13 meV per atom in nine of ten, but about one magnetic run in fifty ended in another state."}, "notes": ["The moments are spins alone, and a site's is that within a sphere whose radius is about 0.4 of its atom's shortest bond.", "A label such as Bi2 counts that element's sites, in the structure's order.", "The values with spin–orbit coupling rest on a further run, with no atom moved and the spins started along c. All the others leave it out."], "caution": "Some of these results are doubtful; see the notes after them.", "values": {"magnetic_order": "ferromagnetic", "kind_of_order_is_decided_in_this_method": false, "net_moment_μB_per_formula_unit": 1.0, "magnetisation_T": 0.022, "site_moments_μB": {"Bi2": 0.12, "O2": 0.08, "O12": 0.12, "O6": 0.09, "O3": 0.05, "O5": 0.2, "O11": 0.16, "O4": 0.09}, "with_spin_orbit": {"sizes_of_spin_moments_μB": {"O": {"from": 0.0, "to": 0.2}}, "net_spin_moment_μB_per_formula_unit": 1.0}, "without_it_on_the_same_k_points": {"sizes_of_spin_moments_μB": {"O": {"from": 0.0, "to": 0.2}}, "net_spin_moment_μB_per_formula_unit": 1.0}, "list_of_orders_from_another_structure_or_filling": [{"order": "spins opposed in all of the O–O pairs at 3.24 Å, none at 8.50 Å and all at 12.72 Å", "energy_meV_per_magnetic_atom": -1.7}, {"order": "spins opposed in all of the O–O pairs at 3.24 Å, none at 8.50 Å and none at 12.72 Å", "energy_meV_per_magnetic_atom": -1.6}, {"order": "spins opposed in all of the O–O pairs at 3.24 Å, all at 8.50 Å and all at 12.72 Å", "energy_meV_per_magnetic_atom": -1.6}, {"order": "parallel spins", "energy_meV_per_magnetic_atom": 0}]}, "structure": {"cell": {"a": 7.684, "b": 10.444, "c": 13.393, "alpha": 79.19, "beta": 84.46, "gamma": 85.98}, "sites": [["Bi", "2i", 0.0307, 0.4332, 0.8697], ["Bi", "2i", 0.0773, 0.2596, 0.6372], ["Bi", "2i", 0.1219, 0.052, 0.3802], ["Bi", "2i", 0.1832, 0.8996, 0.1383], ["Bi", "2i", 0.2157, 0.4367, 0.3913], ["Bi", "2i", 0.2425, 0.737, 0.8854], ["Bi", "2i", 0.2594, 0.2737, 0.1103], ["Bi", "2i", 0.2926, 0.5721, 0.6332], ["Bi", "2i", 0.319, 0.1037, 0.862], ["Bi", "2i", 0.3711, 0.9468, 0.6176], ["Bi", "2i", 0.4211, 0.7491, 0.3704], ["Bi", "2i", 0.4593, 0.59, 0.1188], ["O", "2i", 0.0082, 0.635, 0.9359], ["O", "2i", 0.0491, 0.2057, 0.8083], ["O", "2i", 0.077, 0.4492, 0.6951], ["O", "2i", 0.0962, 0.0637, 0.5527], ["O", "2i", 0.1358, 0.6167, 0.4451], ["O", "2i", 0.1743, 0.8672, 0.3133], ["O", "2i", 0.2237, 0.4599, 0.1647], ["O", "2i", 0.2305, 0.7264, 0.0633], ["O", "2i", 0.2672, 0.5789, 0.7968], ["O", "2i", 0.2895, 0.2679, 0.9481], ["O", "2i", 0.3007, 0.3784, 0.5429], ["O", "2i", 0.327, 0.1411, 0.6841], ["O", "2i", 0.3845, 0.9589, 0.4465], ["O", "2i", 0.4423, 0.5403, 0.328], ["O", "2i", 0.451, 0.7879, 0.2], ["O", "2i", 0.4866, 0.6275, 0.9407], ["F", "1a", 0, 0, 0], ["F", "1d", 0.5, 0, 0], ["F", "2i", 0.0178, 0.9176, 0.7871], ["F", "2i", 0.1233, 0.7771, 0.6182], ["F", "2i", 0.4573, 0.2519, 0.3735], ["F", "2i", 0.4778, 0.0776, 0.2163]], "relaxed_in": "r²SCAN", "starting_structure": "a calculated one from the Alexandria database"}, "ground_state": {"method": "r²SCAN", "program": "dft", "energy_above_hull_meV_per_atom": 44}, "notes_on_the_results": {"notes": ["By their coarse meshes of k-points, the list's energies can be several meV off.", "The runs in the list of orders had another structure, spin state or filling of the orbitals than the ground state, so their energies don't measure the coupling of its spins.", "The crystal's relaxation began in space group C2 with 33 atoms in the primitive cell, and didn't keep that symmetry.", "The magnetic order is undecided, since the lowest states are too close to rank with confidence. One of them has opposed spins and no net moment, and the values are for another.", "This is the lowest state found from 19 collinear starts. The list's distances and energies, per magnetic atom, are from rougher runs with fewer k-points, on one structure from earlier in the search, far from the final one. With the two compared states relaxed and with the full k-points, the best other state (spins opposed in 3/4 of the pairs at 3.24 Å, 1/4 at 8.50 Å and none at 12.72 Å) lies 0.3 meV per magnetic atom higher. The gap depends on the order: in r²SCAN and on the same k-points, another state, with opposed spins and no net moment, has a gap that is 0.06 eV wider. The list leaves out further states, from 0.0 up. The atoms that count as magnetic here are 1/12 of the Bi and 19% of the O.", "Parallel spins gain 105 meV per magnetic atom by a distortion that changes the crystal's symmetry, to which an opposed order led, and the comparison allows for that.", "The ground state's band edges weren't searched for again with spin–orbit coupling, so its gap with that may be too wide.", "In r²SCAN, a gap as narrow as this crystal's is often half the real one, or less."]}}